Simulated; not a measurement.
{"formula": "Nb12WO33", "space_group": "C2", "property": "surface energy and band edges", "of": {"face": "(1 0 -1)", "termination": "O, with half a plane of Nb at 0.35 Å, half a plane of O at 0.80 Å, O (out of 3 O) at 1.07 Å, half a plane of Nb at 1.59 Å, 2 O (out of 3 O) at 2.07 Å, half a plane of O at 2.38 Å, half a plane of Nb at 2.85 Å and O at 3.29 Å beneath it as cut"}, "method": {"name": "r²SCAN on a slab, with HSE06 for the band edges that are marked so", "program": "dft", "known_error": "In our tests on ten faces, ionisation energies were on average 0.4 eV off in HSE06 and 0.8 in r²SCAN, and up to 1.1 and 1.7 too low (MgO), and seven faces' affinities 0.3 and 0.4 eV off on average, and up to 0.9 and 1.2; the surface energy is untested."}, "notes": ["The band edges are the crystal's own, and leave out the face's states in the gap.", "The cut isn't flat, but goes round some atoms.", "The cut breaks 16.1 Nb–O (2.15 to 2.32 Å) bonds per nm², for the two new faces together.", "The slab is bare and stoichiometric. A learned potential (PET-OMat) chose its cut and starting positions, from which r²SCAN relaxed it, with its middle held. A reconstruction may have been missed.", "The values leave out spin–orbit coupling.", "The remaining notes are on the crystal's structure and ground state.", "The gap in r²SCAN is typically 20 to 30% too narrow, by our tests."], "caution": "Some of these results are doubtful; see the notes after them.", "structure": {"cell": {"a": 22.432, "b": 3.822, "c": 17.837, "beta": 123.4}, "sites": [["Nb", "4c", 0.035, 0.0085, 0.2867], ["Nb", "4c", 0.0828, -0.0323, 0.619], ["Nb", "4c", 0.1311, 0.5122, 0.2324], ["Nb", "4c", 0.1333, 0.9962, 0.9543], ["Nb", "4c", 0.2011, 0.0061, 0.5262], ["Nb", "4c", 0.248, 0.5003, 0.1375], ["W", "2a", 0, 0.2537, 0], ["O", "2b", 0, -0.0071, 0.5], ["O", "4c", 0.0241, 0.0035, 0.6735], ["O", "4c", 0.0338, 0.5079, 0.0986], ["O", "4c", 0.0496, 0.0037, 0.8442], ["O", "4c", 0.0496, 0.5077, 0.2708], ["O", "4c", 0.072, 1.0018, 0.0137], ["O", "4c", 0.0903, 0.494, 0.6313], ["O", "4c", 0.1055, 0.0087, 0.2316], ["O", "4c", 0.1223, 0.007, 0.4038], ["O", "4c", 0.1479, 0.0019, 0.5749], ["O", "4c", 0.1494, 0.5006, 0.9908], ["O", "4c", 0.1748, -0.0022, 0.7504], ["O", "4c", 0.1793, 0.5054, 0.1763], ["O", "4c", 0.1969, 0.0029, 0.9189], ["O", "4c", 0.2067, 0.5074, 0.349], ["O", "4c", 0.2218, 0.5063, 0.5195], ["O", "4c", 0.2243, 1.0013, 0.1029]], "relaxed_in": "r²SCAN", "starting_structure": "a calculated one from the Materials Project", "slab": {"atoms": 138, "thickness_A": 25.7, "surface_cell": {"a": 3.82, "b": 19.51, "gamma": 90.0}}}, "values": {"surface_energy_J_per_m2": 0.89, "ionisation_energy_eV": 6.68, "electron_affinity_eV": 4.18, "ionisation_energy_hse06_eV": 7.36, "electron_affinity_hse06_eV": 3.92, "gap_at_face_eV": 1.77, "filled_surface_states_above_valence_top_eV": 0.72, "tensile_surface_stress_averaged_over_directions_N_per_m": 2.3, "outer_atoms_move_out_from_slab_middle_A": {"O": 0.23}}, "ground_state": {"method": "r²SCAN", "program": "dft", "energy_above_hull_meV_per_atom": 0, "magnetic_order": "none"}, "notes_on_the_results": {"notes": ["The surface stress isn't converged with thickness: a thinner slab gives 1.9 N/m."]}, "run_times": {"this_property": ["The learned potential PET-OMat, first guess at the structure, which DFT may not use (46 atoms): 10 s on 4 vCPUs (Intel Xeon).", "The learned potential PET-OMat, screening and relaxations of candidate slabs, 6 runs: from 20 s (at most 128 atoms) to 13 min (at most 200 atoms, 7 faces) on 16 vCPUs, summing to 48 min.", "r²SCAN relaxation in a fixed cell, 4 runs (cell with vacuum): from 99 s (92 atoms, 5 k-points, 11 steps) to 13 min (184 atoms, 6 k-points, 21 steps) on 16 vCPUs (AMD EPYC), summing to 19 min.", "r²SCAN single point, 23 runs: from 24 s (46 atoms, 28 k-points) to 7.9 min (92 atoms, 200 k-points) on 16 vCPUs (AMD EPYC), summing to 68 min.", "r²SCAN single point, 3 runs (cell with vacuum): from 7.5 min (184 atoms, 40 k-points) to 10 min (230 atoms, 20 k-points) on 32 vCPUs (AMD EPYC), summing to 27 min.", "r²SCAN single point with band energies, 4 runs: from 19 s (46 atoms, 24 k-points, bands at 1 k-point) to 10 min (184 atoms, 16 k-points, bands at 15 k-points, cell with vacuum) on 16 vCPUs (AMD EPYC), summing to 16 min.", "HSE06 single point with band energies (46 atoms, 24 k-points, bands at 2 k-points): 92 s on 32 vCPUs (AMD EPYC).", "HSE06 single point (92 atoms, 4 k-points, cell with vacuum): 96 min on 32 vCPUs (AMD EPYC).", "HSE06 single point (92 atoms, 5 k-points, cell with vacuum): 2.9 h on 16 vCPUs (AMD EPYC).", "Together these used 154 vCPU-hours.", "These runs were for 7 cuts of its faces together."]}}